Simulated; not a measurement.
{"series": "The ions of As(iPr)X2, in the gas", "what_changes": "the ligand X", "about": "These values are gathered from the members' own records, and the series may have further members that aren't given here. A pair of members is compared in the methods that have both. The methods disagree on it if two put it in opposite orders, each by more than any stated margin, and it's otherwise too close to tell if one is within that margin. Signs are counted likewise. A percentage is null where the mean size is within the margin. Agreement between methods doesn't show that they're right.", "quantities": [{"quantity": "the vertical ionisation energy, in eV", "methods_and_checks": ["Single points in PySCF, in a triple-zeta basis with diffuse functions (quadruple zeta for CCSD(T)), on ωB97X-D3(BJ) structures, with a shared spin–orbit shift and, unless the value is vertical, zero-point energy. A member may never have been made. The check that follows covers only the members that are marked as within it. On 58 measured vertical ionisation energies of main-group molecules (all closed-shell, and mostly halides, hydrides and organics), ωB97M-V is off by a mean of 0.14 eV (1.3%), which passes the limit of 3% that was set beforehand, as do its trends."], "members": [{"member": "AsH2(iPr) (X = H)", "note": "It's within the check.", "ωB97M-V": 9.21, "PBE0-D3(BJ)": 9.12, "r²SCAN-D4": 9.08, "B2GP-PLYP-D3(BJ)": 9.19, "CCSD(T)": 9.29}, {"member": "AsMe2(iPr) (X = Me)", "note": "It's within the check.", "ωB97M-V": 8.38, "PBE0-D3(BJ)": 8.28, "r²SCAN-D4": 8.26, "B2GP-PLYP-D3(BJ)": 8.37, "CCSD(T)": 8.48}, {"member": "As(iPr)Cl2 (X = Cl)", "note": "It's within the check.", "ωB97M-V": 9.49, "PBE0-D3(BJ)": 9.32, "r²SCAN-D4": 9.18, "B2GP-PLYP-D3(BJ)": 9.45, "CCSD(T)": 9.56}], "agreement": {"margin": 0.05, "all methods": {"on_each_member's_sign": {"agree": 3, "disagree": 0}, "on_each_pair's_order": {"agree": 3, "disagree": 0}}, "PBE0-D3(BJ) against ωB97M-V": {"on_each_member's_sign": {"agree": 3, "disagree": 0}, "on_each_pair's_order": {"agree": 3, "disagree": 0}, "mean_difference": -0.12, "mean_absolute_difference_as_percent_of_the_mean_size": 1.3, "mean_absolute_difference_in_changes_between_members_as_percent_of_their_mean_size": 7.2}, "r²SCAN-D4 against ωB97M-V": {"on_each_member's_sign": {"agree": 3, "disagree": 0}, "on_each_pair's_order": {"agree": 3, "disagree": 0}, "mean_difference": -0.187, "mean_absolute_difference_as_percent_of_the_mean_size": 2.1, "mean_absolute_difference_in_changes_between_members_as_percent_of_their_mean_size": 17.1}, "B2GP-PLYP-D3(BJ) against ωB97M-V": {"on_each_member's_sign": {"agree": 3, "disagree": 0}, "on_each_pair's_order": {"agree": 3, "disagree": 0}, "mean_difference": -0.0233, "mean_absolute_difference_as_percent_of_the_mean_size": 0.3, "mean_absolute_difference_in_changes_between_members_as_percent_of_their_mean_size": 2.7}, "CCSD(T) against ωB97M-V": {"on_each_member's_sign": {"agree": 3, "disagree": 0}, "on_each_pair's_order": {"agree": 3, "disagree": 0}, "mean_difference": 0.0833, "mean_absolute_difference_as_percent_of_the_mean_size": 0.9, "mean_absolute_difference_in_changes_between_members_as_percent_of_their_mean_size": 2.7}}}, {"quantity": "the adiabatic ionisation energy, in eV", "methods_and_checks": ["Single points in PySCF, in a triple-zeta basis with diffuse functions (quadruple zeta for CCSD(T)), on ωB97X-D3(BJ) structures, with a shared spin–orbit shift and, unless the value is vertical, zero-point energy. A member may never have been made. Each ion has the lowest form that any start reached. Other isomers weren't searched for, and may lie lower. The check that follows covers only the members that are marked as within it. On 34 measured adiabatic ionisation energies of main-group molecules (mostly small hydrides, halides and alkyls, and none of Ga, In, Sn or Zn), ωB97M-V is off by a mean of 0.16 eV (1.6%), which passes the limit of 3% that was set beforehand, as do its trends."], "members": [{"member": "AsH2(iPr) (X = H)", "note": "It's within the check.", "ωB97M-V": 8.64, "PBE0-D3(BJ)": 8.54, "r²SCAN-D4": 8.54, "B2GP-PLYP-D3(BJ)": 8.59, "CCSD(T)": 8.69}, {"member": "AsMe2(iPr) (X = Me)", "note": "It's within the check.", "ωB97M-V": 7.77, "PBE0-D3(BJ)": 7.63, "r²SCAN-D4": 7.65, "B2GP-PLYP-D3(BJ)": 7.73, "CCSD(T)": 7.85}, {"member": "As(iPr)Cl2 (X = Cl)", "ωB97M-V": 9.04, "PBE0-D3(BJ)": 8.88, "r²SCAN-D4": 8.8, "B2GP-PLYP-D3(BJ)": 8.99, "CCSD(T)": 9.1}], "agreement": {"margin": 0.05, "all methods": {"on_each_member's_sign": {"agree": 3, "disagree": 0}, "on_each_pair's_order": {"agree": 3, "disagree": 0}}, "PBE0-D3(BJ) against ωB97M-V": {"on_each_member's_sign": {"agree": 3, "disagree": 0}, "on_each_pair's_order": {"agree": 3, "disagree": 0}, "mean_difference": -0.133, "mean_absolute_difference_as_percent_of_the_mean_size": 1.6, "mean_absolute_difference_in_changes_between_members_as_percent_of_their_mean_size": 4.7}, "r²SCAN-D4 against ωB97M-V": {"on_each_member's_sign": {"agree": 3, "disagree": 0}, "on_each_pair's_order": {"agree": 3, "disagree": 0}, "mean_difference": -0.153, "mean_absolute_difference_as_percent_of_the_mean_size": 1.8, "mean_absolute_difference_in_changes_between_members_as_percent_of_their_mean_size": 11.0}, "B2GP-PLYP-D3(BJ) against ωB97M-V": {"on_each_member's_sign": {"agree": 3, "disagree": 0}, "on_each_pair's_order": {"agree": 3, "disagree": 0}, "mean_difference": -0.0467, "mean_absolute_difference_as_percent_of_the_mean_size": 0.6, "mean_absolute_difference_in_changes_between_members_as_percent_of_their_mean_size": 0.8}, "CCSD(T) against ωB97M-V": {"on_each_member's_sign": {"agree": 3, "disagree": 0}, "on_each_pair's_order": {"agree": 3, "disagree": 0}, "mean_difference": 0.0633, "mean_absolute_difference_as_percent_of_the_mean_size": 0.7, "mean_absolute_difference_in_changes_between_members_as_percent_of_their_mean_size": 2.4}}}, {"quantity": "the peak of the total cross section for ionisation by electrons, in Å²", "methods_and_checks": ["The binary-encounter-Bethe (BEB) model, on PySCF's Hartree–Fock orbitals with its threshold moved to DFT's ionisation energy, or on G₀W₀'s levels from ωB97X-D3(BJ). Both have core potentials beyond Ne. On 13 measured peak cross sections of main-group molecules (etchants, CO2 and halides of Si, Ga, Ge and Sn), BEB on Hartree–Fock's levels is off by a mean of 1.54 Å² (20.6%), and it misses the limits that were set beforehand (20% in values, 50% in their differences, and 85% of those with the right sign). On those 13, BEB on G₀W₀'s levels is off by 22.7%, and misses the limits too. On 7 more (alcohols, oxides of nitrogen and C2H2), which are too few to judge, the two are off by 12.5% and 20.6%, or 16.1% and 19.5% with a rough value for SiMe4."], "members": [{"member": "AsH2(iPr) (X = H)", "BEB on Hartree–Fock's levels": 12.8, "BEB on G₀W₀'s levels": 14.0}, {"member": "AsMe2(iPr) (X = Me)", "BEB on Hartree–Fock's levels": 18.0, "BEB on G₀W₀'s levels": 20.0}, {"member": "As(iPr)Cl2 (X = Cl)", "BEB on Hartree–Fock's levels": 17.4, "BEB on G₀W₀'s levels": 19.6}], "agreement": {"BEB on G₀W₀'s levels against BEB on Hartree–Fock's levels": {"on_each_member's_sign": {"agree": 3, "disagree": 0}, "on_each_pair's_order": {"agree": 3, "disagree": 0}, "mean_difference": 1.8, "mean_absolute_difference_as_percent_of_the_mean_size": 11.2, "mean_absolute_difference_in_changes_between_members_as_percent_of_their_mean_size": 19.2}}}, {"quantity": "the mean static electronic polarisability, in Å³", "methods_and_checks": ["ωB97M-V without its VV10 term, in PySCF, with all electrons in x2c-TZVPPall and diffuse functions. The polarisability is the electronic part alone, from the dipole in small static fields. The check that follows covers only the members that are marked as within it. On 16 measured polarisabilities (of hydrides, halides, three metallocenes and OsO4), ωB97M-V is off by a mean of 0.31 Å³ (3.6%), which passes the limit of 6% that was set beforehand, as do its trends."], "members": [{"member": "AsH2(iPr) (X = H)", "ωB97M-V": 10.8}, {"member": "AsMe2(iPr) (X = Me)", "ωB97M-V": 14.6}, {"member": "As(iPr)Cl2 (X = Cl)", "ωB97M-V": 14.5}]}]}